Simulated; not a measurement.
{"film": "Ru", "face": "Ru(0001)", "precursor": "[RuCl2(CO)3]2", "co_reactants": ["chd"], "abbreviations": {"chd": "1,3-cyclohexadiene, C6H8", "C6H6": "benzene, C6H6"}, "about": "A calculated cycle of thermal atomic layer deposition (ALD), in growth on one face of the film itself, so it says nothing of nucleation on another material. Its values are calculated, and use a measurement only where they say so. The precursor and the process may never have been tried, and volatility wasn't calculated. * marks an adsorbed species, (g) a gas and (s) a solid. Formulas show which atoms are joined, and no multiple bonds.", "caveat": "In rev-vdW-DF2's tests of this slab with Cl, CO and an adatom, a finer k-mesh than the energies' moved an energy of adsorption by up to 0.01 eV (0.5%), a wider cell (where the site was the same) by 0.01 eV (0.6%), and more held layers by 0.07 eV (3.3%), where the percentages are of those energies' mean size.", "series": ["Thermal ALD on Ru(0001) with chd, in which the metal's precursor changes", "Thermal ALD on Ru(0001) from [RuCl2(CO)3]2, in which the co-reactant changes", "Thermal ALD from [RuCl2(CO)3]2 and chd, in which the film or its face changes"], "conditions": "[RuCl2(CO)3]2 at 10 Pa for 2 s, then chd at 100 Pa for 10 s, each followed by 5 s in vacuum. Single RuCl2(CO)3 units are in equilibrium with larger molecules, which are taken to land as such units with no barrier.", "method": {"slab": "The slab was cut from the crystal at rev-vdW-DF2's lattice (a = 2.711, c = 4.276 Å), and is 6.4 Å thick, with its lowest 50% of atoms held.", "dft": "Plane-wave PAW DFT in our DFT code. Each adsorbed fragment and each step was calculated alone on a slab about 11 to 14 Å wide. Learned potentials proposed poses and paths, and rev-vdW-DF2 gave the structures and the adsorbates' harmonic vibrations. r²SCAN+rVV10, optB88-vdW and RPBE are single points on those. optB88-vdW is close kin to rev-vdW-DF2, so their agreement shows little. RPBE has no dispersion, and can leave a molecule unbound on those structures, which acts as a false barrier to its landing, so its kinetics means little for bulky precursors.", "network": "The steps were listed by rule: the loss of each ligand, the scissions of small fragments, chosen transfers of H and of ligands, and the ways to volatile products. A step outside that list may be faster. A metal complex or silane that any of our cycles doses is taken only in the pose in which it lands, even where a step makes it on the face. Some have a form that is lower by 0.2 to about 2 eV, so such a step can be far too slow. A larger ligand breaks down only by the one or two routes that a rough search with the learned potential PET-MAD found easiest, and takes H in one order. That choice matters: for one Ru precursor, adding other cycles' carbon fragments cut the growth 7 to 600 times, and the precursor's own deposition thousands of times.", "rates": "Harmonic transition-state theory, on the adsorbates' own modes less a saddle's lowest, with those under 50 cm⁻¹ raised to that, and ideal gases with their full entropy. There's no tunnelling, and equivalent paths count once. Diffusion and a molecule's landing in its adsorbed state are assumed to have no barrier. An atom joins or leaves a solid, with no barrier, as a bare adatom. On a flat face a lone one usually lies well above the solid, so the last ligand may leave more easily at a real step or island. A metal atom can also do so with one of the face's O, as at a kink, and in a further run with one halogen. Either can give etching, which may or may not be real. Where DFT's layers of a compound film's own elements, or of Al or Zn, gather into islands, atoms also pass straight between those and the solids, which can speed etching as well as growth, though a step's values are a lone adatom's. Other atoms first have to leave theirs.", "simulation": "Our own mean-field rate equations, with 15 sites a nm² and nothing fitted to measurements, ran from the clean face for up to 100 cycles. Residues can go on building up for thousands, so even a growth that isn't marked as still changing may later fall, or stop. By-products never return, one with a metal, Si or B but no C or H leaves no faster than its vapour pressure in that functional allows (where it isn't also a reactant, and the calculated solids and 100 Pa of O2 can make it up; RPBE's is often many powers of ten above the others', and can give false etching), and the face keeps its structure. In a cycle, residues stay on top and block the face, and a solid that their chemical potentials favour is only noted. The precursor was also run by itself, on the steps that all its cycles on this face share, and once more with its metal's carbides, nitrides, oxides and phosphides free to grow and one atomic layer of the film within reach. Any carbon of its own can also become graphite, with no barrier, in a third such run, and in no other. In those three its own O, and its N except on a nitride, are crowded as its other fragments are. No other solid has a surface of its own, so the model can miss the growth of an oxide that ends a real window. The cycles ended sooner only where they repeated exactly, or were very slow to integrate. Any others are marked as still changing if their deposit varied by over 5% plus 0.005 atoms a nm² in the last 30, unless they swing. A swing's mean can depend on the time steps. Bare foreign adatoms that are under 1e-20 a site name no solid, unless the face also holds islands of them, or bare carbon chains. A gas whose solids weren't calculated is assumed to have another halide's vapour pressure: RuCl3 takes RuI3's. In rev-vdW-DF2 at 300 °C, 37 pairs of one metal's like chlorides, bromides and iodides, of which at least one was under 100 Pa, differed by a mean 0.8 powers of ten (6% of the free energy of vaporisation), and Mo's and Rh's fluorides by up to 4.", "crowding": "A fragment's binding weakens as in DFT's layers of it, or of one with the same two or more atoms other than H, and steeply beyond the densest, which a small cell can make too sharp for a large ligand. Any other, and NH3, is raised by the layer's spreading pressure times its van der Waals footprint, and if it's volatile by at most its binding. Any attraction in DFT's layers is left out, unless single atoms gather into islands. A gas with a calculated vapour pressure counts as volatile above 1e-4 Pa, a sharp switch that can itself start or stop the growth. Only this cycle's own layers lend their curves, so another cycle on this face may crowd the same fragment differently. A molecule that may lie on top of the layer takes almost no room, so one that evaporates slowly can pile up past a layer. A metal complex's saddle is raised as its reactants are, and any other by the mean of its two sides. There are no hydrogen bonds between unlike species, so NH3 and H2O are hindered too much. In 5678 of our rev-vdW-DF2 calculations of a fragment or a saddle in a layer of another, made after this rule was chosen, the mean rise was 0.52 eV, and 0.80 eV by this rule, whose mean error was 0.50 eV (77% of the rises' mean size). 40% of those layers were of O, CO, Cl or F, and 75% on pure metals. A full layer can jam, since a step's products need their whole size in it, which can give a false lack of growth. Growth can be very sensitive to those sizes: making one residue 7% smaller cut one cycle's a hundredfold, and giving fragments that differ only in H their own sizes, in place of one, moved some onsets by over 200 K, in several functionals alike. The model also assumes that H crowds only H, that bare metal atoms crowd only each other, that a co-reactant's own O, N, halogen, Si, B, Al or Zn species crowd only each other (but for O beside a halide or oxide precursor), and that all the rest crowd each other. In DFT's layers those groups do crowd each other. The assumption stands in for a real layer's defects and for reactions on top of it, so the groups' amounts can add up to more than a real face holds. One further run has a single group. Where a layer was calculated in two cells, and its lone fragment binds more strongly in the wider one than in the narrower, that gain is left out, as is any smaller repulsion."}, "checks_against_measurements": ["This model missed our pass mark against published processes (70% of each outcome right, and temperatures within 50 K, better than guessing their median and 75% in order). So did an earlier version, whose cases guided its changes. It ran at its own doses, on flat faces, and is fitted to no case, but wasn't built blind to any. Growth counted, self-limited or not, at any temperature that the paper tried, unless one foreign solid stayed favoured. The figures are rev-vdW-DF2's. Its new cases are too few for a pass. Of 6 processes that grew the metal, it grew it in 3, but all of those are just old cases with one more dose. In 6 that grew an oxide or a nitride, it grew no metal, but nothing else either. For 7 precursors, its temperatures of decomposition were a mean 219 K from the published ones (42% of the absolute temperature; +162 K with its sign), or 120 K (23%; +40 K) if their carbon can become graphite, against 85 K for guessing their median. Many of the published ones are only upper bounds, and one is disputed. On the old cases, which are no test of the changes, it grew the metal in 19 of the 24 that did (RPBE in 4, and rev-vdW-DF2 in 2 if every adsorbate crowds every other), and wrongly in 3 of the 11 that didn't. It was off by 78 K (16%; +58 K) in 18 lowest reported temperatures of growth, against 47 K for guessing, and by 267 K (50%; +255 K) in 8 of decomposition, or 126 K (24%; +37 K) with graphite, against 86 K. Temperatures outside 50 to 650 °C count as those ends, and without graphite 9 of the 15 precursors didn't decompose below 650 °C. Most of the processes that grew the metal burn the ligands of Ru, Rh or Ir, and none confirms the model's growth from a chloride, or of a silicide or an aluminide.", "Against the tabulated enthalpies of 26 whole reactions of 12 precursors (halides, carbonyls and RuO₄), for each molecule of precursor, the mean absolute error was 1.57 eV (47% of the mean size) in rev-vdW-DF2, 1.59 (47%) in r²SCAN+rVV10, 1.94 (57%) in optB88-vdW and 1.76 (52%) in RPBE. Every one was too far uphill in every method, so the methods' spread doesn't show this error. VASP repeated three of them in all but RPBE, and was a further 0.05 to 0.36 eV uphill (2% to 13% of the error). In rev-vdW-DF2, 93 differences between them of over 0.3 eV (5.1 on average) were 15% off, and 95% had the right sign. So rev-vdW-DF2 missed our pass mark (0.5 eV and 15%). For 3 that burn two precursors' ligands, the mean absolute error was 5.53 eV (8.9% of the mean size) in rev-vdW-DF2, 4.46 (7.1%) in r²SCAN+rVV10, 5.67 (9.1%) in optB88-vdW and 4.88 (7.8%) in RPBE. So rev-vdW-DF2 missed our pass mark (the same).", "Against 15 barriers of small molecules on Ru, Rh, Ir and NiAl, derived from measurements (three are those of functionals that match molecular beams, one of them RPBE), the mean absolute error was 0.41 eV (46% of the mean size) in rev-vdW-DF2, 0.50 (55%) in r²SCAN+rVV10, 0.35 (39%) in optB88-vdW and 0.16 (18%) in RPBE. On average rev-vdW-DF2 put the 7 from the gas 0.56 eV (77%) too low, the 5 splittings on the surface 0.29 eV (31%) too low and the 3 recombinations 0.28 eV (22%) too high. In rev-vdW-DF2, 29 differences between them of over 0.2 eV (0.87 on average) were 58% off, and 86% had the right sign. So rev-vdW-DF2 missed our pass mark (0.2 eV and 25%, with differences under 50% off and 85% right in sign). RPBE met it. Trends between faces are barely tested. No measured case had a halogen, a precursor or a large ligand, or was on Mo or a silicide.", "Against 9 binding energies of H, O and small molecules on Ru, Rh and Ir, derived from measurements, the mean absolute error was 0.33 eV (29% of the mean size) in rev-vdW-DF2, 0.49 (43%) in r²SCAN+rVV10, 0.33 (29%) in optB88-vdW and 0.29 (25%) in RPBE. In rev-vdW-DF2, all of them were too strong. RPBE's error is mostly that of NH₃ and two alkanes, which it binds too weakly or not at all. In rev-vdW-DF2, 7 differences between them of over 0.2 eV (0.61 on average) were 25% off, and 100% had the right sign. So rev-vdW-DF2 missed our pass mark (0.2 eV and 25%, with differences under 50% off and 85% right in sign). Trends between faces are barely tested. No measured case had a halogen, a precursor or a large ligand, or was on Mo or a compound."], "this_network": {"fragments": 77, "steps": {"with a saddle": 98, "with no saddle on their lowest proposed path": 4, "with an estimated top": 5, "dropped, since a fragment of theirs falls apart by itself": 1}, "layers": 11}, "how_steps_are_given": "Each functional's list is the reaction energy and the barrier (electronic, in eV), and log10 of the rate constant per second at 200, 300 and 400 °C. All are for the bare face, and count from reactants that lie apart, so crowding changes them. A rate is the constant times each reactant's coverage, and a landing's is for one site at its dose's pressure. The bonds and the prefactor are rev-vdW-DF2's, and the prefactor goes with the electronic barrier at 300 °C. The lists of fastest steps rank only scissions, chosen transfers and desorption, and not additions or most other reverse steps, which may be faster.", "cycle": {"simulation": "rev-vdW-DF2's at 275 °C", "outcome": "unlimited growth", "its last cycle's balance for each Ru atom, to two figures, without traces but with side reactions, which an endless supply of gas can make huge": "RuCl2(CO)3(g) + 0.2 chd(g) → Ru(s) + 0.2 C6H6(g) + 0.86 Cl2(g) + 3 CO(g) + 0.058 H2(g) + 0.28 HCl(g)", "doubt": "For its gases to leave at 275 °C, the model's crowding has to weaken their binding: Cl2's by at least 3.3 eV. On a real face they may stay, or react in another way.", "route": "One closed route along that cycle's net flows, for one unit of Ru. Others run beside it, so its net reaction needn't be the balance. On balance this route takes up no chd.", "net": {"reaction": "RuCl2(CO)3(g) → Ru(s) + Cl2(g) + 3 CO(g)", "electronic energy, and free energy at 200, 300 and 400 °C with each gas at 1 bar, in eV": {"rev-vdW-DF2": [3.95, 1.84, 1.44, 1.04], "r²SCAN+rVV10": [4.35, 2.24, 1.84, 1.45], "optB88-vdW": [3.96, 1.85, 1.45, 1.06], "RPBE": [3.87, 1.76, 1.36, 0.97]}, "agreement": "The functionals agree on the sign at 300 °C, where they differ by up to 0.48 eV, or 32% of its mean size.", "by_other_methods": {"about": "Enthalpy at 298 K, partly from measurement. The gases and the solid's free atoms are in each method, in Gaussians, with rev-vdW-DF2's vibrations. The atoms condense by their elements' measured enthalpies of sublimation (CRC Handbook, 2000), and a compound forms from its elements in rev-vdW-DF2. It has no spin–orbit coupling, whose lowering of a heavy atom would put deposition further downhill. No rate or simulation uses it. Against the tabulated enthalpies of 12 reductions of gaseous halides and oxides by H₂, the mean absolute error was 0.46 eV (20% of the mean size) in ωB97M-V, 0.55 (23%) in ωB97M(2) and 0.35 (15%) in CCSD(T). So ωB97M-V missed our pass mark (0.5 eV and 15%). On the 26 reactions by which the slabs' methods were checked, the mean absolute error was 0.72 eV (21% of the mean size) in ωB97M-V, 0.85 (25%) in ωB97M(2) and 0.32 (9.4%) in CCSD(T). On the 3 that burn ligands, the mean absolute error was 1.68 eV (2.7% of the mean size) in ωB97M-V, 1.68 (2.7%) in ωB97M(2) and 0.32 (2.1%) in CCSD(T) (on the 1 that gave a value). No scored case had Rh or Ir.", "enthalpy_at_25_°C_eV": {"CCSD(T)": 2.89, "ωB97M-V": 2.52, "ωB97M(2)": 3.29}}}, "doses": [{"dose": "[RuCl2(CO)3]2", "sum": "RuCl2(CO)3(g) → Ru(s) + Cl2(g) + 3 CO(g)", "steps": [{"step": "RuCl2(CO)3(g) → RuCl2(CO)3*", "rev-vdW-DF2": [-4.84, 0.0, 1.3, 2.9, 3.6], "r²SCAN+rVV10": [-5.38, 0.0, 0.2, 2.0, 3.1], "optB88-vdW": [-4.75, 0.0, 0.9, 2.5, 3.5], "RPBE": [-2.7, 0.0, 3.7, 3.7, 3.6]}, {"step": "RuCl2(CO)3* → RuCl2(CO)2* + CO*", "note": "In DFT further bonds parted beyond its top.", "rev-vdW-DF2": [-0.64, 0.2, 10.5, 10.9, 11.1], "r²SCAN+rVV10": [-0.75, 0.15, 11.0, 11.3, 11.5], "optB88-vdW": [-0.64, 0.2, 10.5, 10.9, 11.1], "RPBE": [-0.65, 0.19, 10.6, 11.0, 11.2], "bonds_at_the_saddle": "Ru–C 3.13 Å", "log10_prefactor": 12.7}, {"step": "RuCl2(CO)2* → RuCl2(CO)* + CO*", "rev-vdW-DF2": [0.32, 0.51, 8.2, 9.2, 9.8], "r²SCAN+rVV10": [0.33, 0.54, 7.9, 8.9, 9.6], "optB88-vdW": [0.36, 0.52, 8.2, 9.1, 9.8], "RPBE": [0.26, 0.52, 8.1, 9.1, 9.7], "bonds_at_the_saddle": "Ru–C 3.18 Å", "log10_prefactor": 13.7}, {"step": "RuCl2(CO)* → RuCl2* + CO*", "rev-vdW-DF2": [-0.4, 0.15, 11.1, 11.4, 11.7], "r²SCAN+rVV10": [-0.45, 0.12, 11.4, 11.7, 11.9], "optB88-vdW": [-0.48, 0.1, 11.7, 11.9, 12.1], "RPBE": [-0.68, 0.0, 12.7, 12.7, 12.8], "bonds_at_the_saddle": "Ru–C 2.41 Å", "log10_prefactor": 12.7}, {"step": "RuCl2* → RuCl* + Cl*", "rev-vdW-DF2": [-0.32, 0.3, 9.5, 10.0, 10.4], "r²SCAN+rVV10": [-0.29, 0.32, 9.3, 9.9, 10.3], "optB88-vdW": [-0.29, 0.33, 9.2, 9.8, 10.2], "RPBE": [-0.48, 0.38, 8.6, 9.3, 9.8], "bonds_at_the_saddle": "Ru–Cl 3.02 Å", "log10_prefactor": 12.7}, {"step": "RuCl* → Ru* + Cl*", "rev-vdW-DF2": [-0.14, 0.43, 7.8, 8.6, 9.1], "r²SCAN+rVV10": [-0.18, 0.39, 8.2, 8.9, 9.4], "optB88-vdW": [-0.07, 0.47, 7.3, 8.2, 8.8], "RPBE": [0.21, 0.77, 4.1, 5.5, 6.5], "bonds_at_the_saddle": "Ru–Cl 2.69 Å", "log10_prefactor": 12.3}, {"step": "CO* → CO(g)", "times": "3", "rev-vdW-DF2": [2.03, 2.03, -5.3, -1.7, 0.8], "r²SCAN+rVV10": [2.22, 2.22, -7.3, -3.4, -0.6], "optB88-vdW": [1.99, 1.99, -4.8, -1.3, 1.1], "RPBE": [1.65, 1.65, -1.2, 1.7, 3.7], "log10_prefactor": 16.2}, {"step": "2 Cl* → Cl2(g)", "note": "No minimum was found for Cl2*, whose pieces stand for it.", "rev-vdW-DF2": [5.22, 5.22, -38.9, -29.4, -22.7], "r²SCAN+rVV10": [5.78, 5.78, -44.9, -34.3, -26.9], "optB88-vdW": [5.14, 5.14, -38.1, -28.7, -22.1], "RPBE": [4.19, 4.19, -28.0, -20.4, -15.0], "log10_prefactor": 16.5}, {"step": "Ru* → Ru(s)", "reaction_energy_eV": {"rev-vdW-DF2": -1.34, "r²SCAN+rVV10": -1.37, "optB88-vdW": -1.26, "RPBE": -1.24}}]}]}, "competing_reactions": {"fastest_steps_of_each_reactant_and_ligand": {"RuCl2(CO)3*": [{"step": "RuCl2(CO)3* → RuCl(CO)3* + Cl*", "note": "In DFT further bonds parted beyond its top.", "rev-vdW-DF2": [-0.9, 0.03, 12.0, 12.1, 12.1], "r²SCAN+rVV10": [-1.03, 0.02, 12.1, 12.1, 12.1], "optB88-vdW": [-0.8, 0.03, 12.0, 12.0, 12.1], "RPBE": [-0.64, 0.01, 12.2, 12.2, 12.2], "bonds_at_the_saddle": "Ru–Cl 3.18 Å", "log10_prefactor": 12.3}, {"step": "RuCl2(CO)3* → RuCl2(CO)2* + CO*", "values": "as above"}, {"step": "RuCl2(CO)3* + H* → RuCl(CO)3* + HCl*", "note": "Its top isn't a converged saddle, but is held where a learned potential's was.", "rev-vdW-DF2": [1.11, -5.7, -2.4, -0.1], "r²SCAN+rVV10": [1.15, 1.88, -7.4, -3.8, -1.3], "optB88-vdW": [1.13, 1.66, -5.0, -1.8, 0.4], "RPBE": [1.14, 1.49, -3.2, -0.3, 1.7], "log10_prefactor": 12.8}, {"step": "RuCl2(CO)3* → RuCl2(CO)3(g)", "rev-vdW-DF2": [4.84, 4.84, -33.4, -24.5, -18.3], "r²SCAN+rVV10": [5.38, 5.38, -39.2, -29.3, -22.4], "optB88-vdW": [4.75, 4.75, -32.5, -23.7, -17.6], "RPBE": [2.7, 2.7, -10.6, -5.7, -2.3], "log10_prefactor": 18.0}], "chd*": [{"step": "chd* → cyclo[CH2CHCHCHCHCH]* + H*", "rev-vdW-DF2": [-0.78, 0.02, 13.0, 13.1, 13.1], "r²SCAN+rVV10": [-0.83, 0.02, 13.0, 13.1, 13.1], "optB88-vdW": [-0.72, 0.09, 13.0, 13.1, 13.1], "RPBE": [-0.64, 0.1, 12.9, 12.9, 13.0], "bonds_at_the_saddle": "C–H 1.39 Å", "log10_prefactor": 13.2}, {"step": "chd* → chd(g)", "rev-vdW-DF2": [2.48, 2.48, -8.4, -3.8, -0.6], "r²SCAN+rVV10": [2.89, 2.89, -12.8, -7.4, -3.7], "optB88-vdW": [2.29, 2.29, -6.4, -2.1, 0.8], "RPBE": [0.72, 0.72, 10.3, 11.7, 12.6], "log10_prefactor": 18.0}], "CO*": [{"step": "CO* → CO(g)", "values": "as above"}, {"step": "CO* → C* + O*", "rev-vdW-DF2": [-0.25, 2.03, -8.7, -5.1, -2.5], "r²SCAN+rVV10": [-0.44, 2.07, -9.1, -5.4, -2.8], "optB88-vdW": [-0.18, 2.13, -9.8, -5.9, -3.2], "RPBE": [0.21, 2.42, -12.9, -8.5, -5.4], "bonds_at_the_saddle": "C–O 1.77 Å", "log10_prefactor": 12.8}]}, "the_precursor_alone": {"about": "One dose and purge of the precursor on the clean face at 400 °C, in rev-vdW-DF2's simulation.", "gases_given_off_less_taken_up_per_nm2": {"CO(g)": 67, "RuCl2(CO)3(g)": -22, "Cl2(g)": 18, "[RuCl2(CO)3]2(g)": -0.29, "RuCl3(g)": 0.028}, "left_on_each_nm2": {"Cl*": 7.8}, "doubt": "For its gases to leave at 400 °C, the model's crowding has to weaken their binding: Cl2's by at least 2.9 eV. On a real face they may stay, or react in another way.", "one_of_its_routes": "RuCl2(CO)3(g) → Ru(s) + Cl2(g) + 3 CO(g)", "steps": [{"step": "RuCl2(CO)3(g) → RuCl2(CO)3*", "values": "as above"}, {"step": "RuCl2(CO)3* → RuCl2(CO)2* + CO*", "values": "as above"}, {"step": "RuCl2(CO)2* → RuCl2(CO)* + CO*", "values": "as above"}, {"step": "RuCl2(CO)* → RuCl2* + CO*", "values": "as above"}, {"step": "RuCl2* → RuCl* + Cl*", "values": "as above"}, {"step": "RuCl* → Ru* + Cl*", "values": "as above"}, {"step": "CO* → CO(g)", "times": "3", "values": "as above"}, {"step": "2 Cl* → Cl2(g)", "values": "as above"}, {"step": "Ru* → Ru(s)", "values": "as above"}]}, "by_thermodynamics": {"about": "Each reactant's most favourable overall reaction by itself or with the film, whatever its rate, among the calculated solids and this network's gases, by rev-vdW-DF2's free energy at 300 °C.", "[RuCl2(CO)3]2": {"reaction": "[RuCl2(CO)3]2(g) → 2 Ru(s) + 3 C(s) + 3 CO2(g) + 2 Cl2(g)", "electronic energy, and free energy at 200, 300 and 400 °C with each gas at 1 bar, in eV": {"rev-vdW-DF2": [2.17, -0.09, -0.54, -0.97], "r²SCAN+rVV10": [2.83, 0.57, 0.13, -0.3], "optB88-vdW": [2.59, 0.33, -0.11, -0.54], "RPBE": [2.49, 0.23, -0.21, -0.65]}, "agreement": "The functionals disagree on the sign at 300 °C, where they differ by up to 0.67 eV, or 271% of its mean size."}, "chd": {"reaction": "chd(g) → 4 C(s) + 2 CH4(g)", "electronic energy, and free energy at 200, 300 and 400 °C with each gas at 1 bar, in eV": {"rev-vdW-DF2": [-2.61, -3.19, -3.29, -3.38], "r²SCAN+rVV10": [-2.76, -3.33, -3.44, -3.53], "optB88-vdW": [-2.65, -3.22, -3.32, -3.42], "RPBE": [-2.14, -2.71, -2.81, -2.91]}, "agreement": "The functionals agree on the sign at 300 °C, where they differ by up to 0.63 eV, or 20% of its mean size."}}, "decomposition_in_the_gas": {"method": "Single points in Gaussian bases in our DFT code, on PBE0-D3(BJ) structures, for the single steps that a search with the learned potential OrbMol-v2 found likeliest. Saddles have transition-state theory's rates, and bonds that break without one a ceiling, from rejoining at every collision. The rates are for 10 Pa of the vapour in 100 Pa of N2, and are forward ones alone, so less is lost where the products rejoin. Surfaces, chains and routes of several steps aren't counted, and can be far faster. Against 5 measured rates of silanes' and aluminium alkyls' eliminations at high pressure, the rates were off by a mean factor of 18.1 in ωB97M-V, 19.8 in PBE0-D3(BJ) and 86.0 in r²SCAN-D4. As free-energy barriers, in ωB97M-V, 8 differences between them of over 0.2 eV (0.68 on average) were 29% off, and 100% had the right sign. So ωB97M-V missed our pass mark (tenfold, with differences under 50% off and 85% right in sign). No transition metal's rate was checked, nor the slowing at low pressure. These rates aren't in the simulation.", "[RuCl2(CO)3]2": {"fastest_at_400_°C": "Ru2Cl4(CO)6 → Ru2Cl4(CO)5 + CO", "doubts": ["Some of these results are doubtful; see the notes after them."], "log10 of a ceiling on the calculated channels' forward rate per second at 200, 300 and 400 °C": {"ωB97M-V": [6.9, 6.8, 6.8], "PBE0-D3(BJ)": [6.9, 6.8, 6.4], "r²SCAN-D4": [6.8, 6.8, 6.2], "ωB97M(2)": [6.9, 6.8, 6.8], "CCSD(T)": [6.9, 6.8, 6.8]}, "note": "The rate also counts the bridged molecule's own channels, which fade as it splits, so it can fall with temperature.", "notes_on_the_results": {"doubts": ["The splitting of Ru2Cl4(CO)6 isn't counted as decomposition. In ωB97M-V, under 0.1% of the formula units in 10 Pa are single RuCl2(CO)3 at 100 °C, and 6.03% at 400 °C. The total lacks their reactions with each other, and the oligomers' own channels, but for a neutral ligand's loss."]}}, "chd": {"fastest_at_400_°C": "chd → cyclo[CH2CHCHCHCHCH] + H", "doubts": ["A molecule with a ring or a multiple bond often falls apart fastest by a shift of hydrogen, a retro-ene step or its ring's opening, which the total lacks."], "log10 of a ceiling on the calculated channels' forward rate per second at 200, 300 and 400 °C": {"ωB97M-V": [-17.9, -11.9, -7.6], "PBE0-D3(BJ)": [-15.8, -10.2, -6.2], "r²SCAN-D4": [-14.8, -9.3, -5.4], "ωB97M(2)": [-18.4, -12.3, -7.9], "CCSD(T)": [-18.5, -12.3, -8.0]}}}}, "simulated_growth": {"about": "Simulated every 25 °C. Growth is the metal's atoms a nm² in the last cycle, and counts from 0.15. It's unlimited, as in chemical vapour deposition, if it's over 30 or if a dose of the precursor by itself still deposits over a quarter as much after 200 to 1,900 s of it, on the shared steps, which lack any traps or routes that this cycle's add. That deposit may then still be changing, by tenfold or more. What one reactant deposits otherwise is named at about that share, and etching is a net loss of the metal. Such rates assume an endless supply of gas. Self-limited growth needn't be saturated, since the cycle may clear the residues that stop a reactant by itself. A window is where growth is self-limited, the metal's share of the deposit is within 9 at.% of the film's, the precursor doesn't go on depositing with its residues, and no foreign solid is named. One is named only if it's favoured at the end of every dose (in unlimited growth, of the precursor's), among the elements and the incomplete set of compounds, nearly all binary, that were calculated. The face also has to hold over one atom a nm² of each of its foreign elements, even if only in whole ligands, so a solid may be favoured within a window too. Of several, the one that gains most for each of its atoms is named, though another may be more stable. Where the cycles swing, and no solid passes that test in all of them, one that passes it in over half of them is named. All four functionals put every checked deposition from a halide, a carbonyl or RuO4 too far uphill, by about half of its enthalpy's mean size, so a lack of growth, or etching, may be false even where they agree.", "doubt": "The precursor's carbon has no sink in the model's main runs, so any that stays shuts the face, and limits the growth by assumption. A lack of deposition by the precursor alone, or a window's upper end, is therefore no sign that it's stable. In the other limit, if its carbon can also become graphite with no barrier, which may be too easy, the precursor alone first goes on depositing at 300 °C in rev-vdW-DF2. Only bare C atoms and chains become graphite, so any other fragments can jam the face, and delay that by over 100 K. RuCl3 (which is assumed to be as volatile as RuI3) leaves as fast as its vapour pressure in the model allows at 425 to 475 °C in rev-vdW-DF2; 375 to 550 °C in r²SCAN+rVV10; 425 to 525 °C in optB88-vdW. That rate is an upper bound, and the pressure can be several powers of ten off, so any etching, onset or end of growth there is unsure. ", "rev-vdW-DF2": {"outcomes": {"50 to 250 °C": "no growth of Ru", "275 to 300 °C": "unlimited growth", "325 to 525 °C": "no growth of Ru, with solid C favoured", "550 to 625 °C": "unlimited growth, with solid C favoured", "650 °C": "the equations couldn't be integrated"}, "°C": [100, 150, 200, 250, 300, 350, 400], "Ru in a cycle": [0, 0, 0, 0.045, 0.47, 0.012, 0.0073], "Ru from the precursor alone, with no sink for its carbon": [0, 0, 0, 0.019, 0.3, 2.7, 18], "Ru from the precursor alone, if its residues can form solids, and its carbon graphite, with no barrier": [0, 0, 0, 0.019, 0.3, 2.7, 18], "still_changing_in_the_last_cycle": "50 °C", "where_the_layer_swings_from_cycle_to_cycle_so_that_the_last_ones'_mean_is_given": "475 °C", "C left in broken ligands by its first dose": [0, 0, 0, 0, 0, 0, 0], "at_250_°C_where_the_cycles_give_no_growth": {"left_on_each_nm2": {"Cl*": 8.7}, "most_limiting_step": "2 Cl* → Cl2(g), in the dose and purge of chd. Its barrier on the bare face is 5.22 eV. Made ten times faster both ways, it raises the growth a few cycles later from 0.045 to 0.15, the most of 11 tried that pile up no residue. Over the last 20 of 200 more cycles the mean growth is 0.15 with that haste, and 0.045 without."}}, "r²SCAN+rVV10": {"outcomes": {"50 to 325 °C": "no growth of Ru", "350 °C": "unlimited growth", "375 to 550 °C": "no growth of Ru, with solid C favoured", "575 to 625 °C": "unlimited growth, with solid C favoured", "650 °C": "the equations couldn't be integrated"}, "°C": [100, 150, 200, 250, 300, 350, 400], "Ru in a cycle": [0, 0, 0, 0, 0.039, 0.66, 0.011], "Ru from the precursor alone, with no sink for its carbon": [0, 0, 0, 0, 0.011, 0.17, 1.4], "Ru from the precursor alone, if its residues can form solids, and its carbon graphite, with no barrier": [0, 0, 0, 0, 0.011, 0.17, 1.4], "where_the_layer_swings_from_cycle_to_cycle_so_that_the_last_ones'_mean_is_given": "375 °C", "C left in broken ligands by its first dose": [0, 0, 0, 0, 0, 0, 0], "at_325_°C_where_the_cycles_give_no_growth": {"left_on_each_nm2": {"Cl*": 8.6}, "most_limiting_step": "chd* → cyclo[CH2CHCHCHCHCH]* + H*, in the dose and purge of chd. Its barrier on the bare face is 0.02 eV. Made ten times faster both ways, it raises the growth a few cycles later from 0.14 to 0.58, the most of 12 tried that pile up no residue. Over the last 20 of 200 more cycles the mean growth is 0.58 with that haste, and 0.14 without."}}, "optB88-vdW": {"outcomes": {"50 to 275 °C": "no growth of Ru", "300 to 325 °C": "unlimited growth", "350 °C": "unlimited growth, with solid C favoured", "375 to 500 °C": "no growth of Ru, with solid C favoured", "525 to 600 °C": "unlimited growth, with solid C favoured", "625 °C": "the equations couldn't be integrated", "650 °C": "unlimited growth, with solid C favoured"}, "°C": [100, 150, 200, 250, 300, 350, 400], "Ru in a cycle": [0, 0, 0, 0.014, 0.19, 0.25, 0.013], "Ru from the precursor alone, with no sink for its carbon": [0, 0, 0, 0.0072, 0.14, 1.5, 12], "Ru from the precursor alone, if its residues can form solids, and its carbon graphite, with no barrier": [0, 0, 0, 0.0072, 0.14, 1.5, 12], "where_the_layer_swings_from_cycle_to_cycle_so_that_the_last_ones'_mean_is_given": "500 °C", "C left in broken ligands by its first dose": [0, 0, 0, 0, 0, 0, 0], "at_275_°C_where_the_cycles_give_no_growth": {"left_on_each_nm2": {"Cl*": 8.8}, "most_limiting_step": "2 Cl* → Cl2(g), in the dose and purge of [RuCl2(CO)3]2. Its barrier on the bare face is 5.14 eV. Made ten times faster both ways, it raises the growth a few cycles later from 0.059 to 0.2, the most of 8 tried that pile up no residue. Over the last 20 of 200 more cycles the mean growth is 0.2 with that haste, and 0.059 without."}}, "RPBE": {"outcomes": {"50 to 325 °C": "no growth of Ru", "350 to 400 °C": "unlimited growth", "425 to 650 °C": "unlimited growth, with solid C favoured"}, "°C": [100, 150, 200, 250, 300, 350, 400], "Ru in a cycle": [0, 0, 0, 0.0058, 0.041, 0.37, 3.1], "Ru from the precursor alone, with no sink for its carbon": [0, 0, 0, 0, 0.038, 0.3, 1.9], "Ru from the precursor alone, if its residues can form solids, and its carbon graphite, with no barrier": [0, 0, 0, 0, 0.038, 0.3, 1.9], "C left in broken ligands by its first dose": [0, 0, 0, 0, 0, 0, 0], "at_325_°C_where_the_cycles_give_no_growth": {"left_on_each_nm2": {"Cl*": 6.9}, "most_limiting_step": "chd* → cyclo[CH2CHCHCHCHCH]* + H*, in the dose and purge of chd. Its barrier on the bare face is 0.10 eV. Made ten times faster both ways, it raises the growth a few cycles later from 0.12 to 1.4, the most of 16 tried that pile up no residue. Over the last 20 of 200 more cycles the mean growth is 1.2 with that haste, and 0.12 without."}}, "rev-vdW-DF2, if every adsorbate crowds every other": {"50 to 275 °C": "no growth of Ru", "300 to 400 °C": "unlimited growth", "425 °C": "unlimited growth, with solid C favoured", "450 to 475 °C": "no growth of Ru, with solid C favoured", "500 to 625 °C": "unlimited growth, with solid C favoured", "650 °C": "the equations couldn't be integrated"}, "rev-vdW-DF2, if a metal atom can join or leave the film with one halogen, as at a kink": {"50 to 250 °C": "no growth of Ru", "275 to 300 °C": "unlimited growth", "325 to 525 °C": "no growth of Ru, with solid C favoured", "550 to 625 °C": "unlimited growth, with solid C favoured", "650 °C": "the equations couldn't be integrated"}}, "one_simulated_cycle": {"about": "Cycle 3 of rev-vdW-DF2's simulation at 275 °C, on each nm². Only the largest amounts are given.", "doses": [{"dose": "[RuCl2(CO)3]2", "gases_given_off_less_taken_up": {"CO(g)": 0.48, "RuCl2(CO)3(g)": -0.16, "Cl2(g)": 0.09}, "left_after_its_purge": {"Cl*": 8.7}}, {"dose": "chd", "gases_given_off_less_taken_up": {"Cl2(g)": 0.049, "HCl(g)": 0.046, "chd(g)": -0.032, "C6H6(g)": 0.032, "H2(g)": 0.0093}, "left_after_its_purge": {"Cl*": 8.5}}]}, "simulated_window_up_to_400_°C": {"rev-vdW-DF2": "none", "r²SCAN+rVV10": "none", "optB88-vdW": "none", "RPBE": "none", "agreement": "No functional has one.", "rev-vdW-DF2, if every adsorbate crowds every other": "none", "rev-vdW-DF2, if a metal atom can join or leave the film with one halogen, as at a kink": "none"}}